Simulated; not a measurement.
{"formula": "ZnGa2O4", "space_group": "Fd-3m", "property": "the optical frequencies, with the atoms that move in each", "method": {"name": "lattice dynamics at Γ, starting from the crystal as relaxed in rVV10", "program": "VASP 6.6.1", "run_in": "rVV10", "as_run": ["VASP calculated the vibrations at Γ from displacements in rVV10, for the relaxed crystal."], "in_general": "The harmonic frequencies at the zone centre of the primitive cell are calculated in the ground state's own method and magnetic order, for a metal or an insulator. They leave out the longitudinal shift, anharmonicity and the rest of the zone, so they can't show that a crystal is stable. Against 15 or more crystals' measurements, r²SCAN's and HSE06's highest frequency was typically 2 or 3% off, more if soft. Our DFT code gives the force constants, or VASP the forces on displaced atoms, from which our own scripts take them. The scripts impose the crystal's symmetry and the acoustic sum rule, and find the modes."}, "notes": ["VASP calculated the vibrations at Γ from displacements in rVV10, for the relaxed crystal."], "values": {"lowest_optical_vibration_at_Γ_in_cm⁻¹": 119, "highest_vibration_at_Γ_without_the_longitudinal_shift_in_cm⁻¹": 657}, "structure": {"origin_choice": 2, "cell": {"a": 8.489}, "sites": [["Zn", "8a", 0.125, 0.125, 0.125], ["Ga", "16d", 0.5, 0.5, 0.5], ["O", "32e", 0.2614, 0.2614, 0.2614]], "relaxed_in": "rVV10", "starting_structure": "a calculated one from the Materials Project"}, "notes_on_the_results": {"notes": ["Optical vibrations at Γ in cm⁻¹, each with the element that has the largest share of its kinetic energy: 119 (×3, 94% Ga), 163 (×3, 54% Zn), 174 (×3, 95% Zn), 200 (×2, 99% Ga), 304 (×3, 100% O), 310 (×3, 68% Ga), 338 (×2, 100% O), 363 (×3, 64% O), 382 (99% Ga), 387 (×3, 94% O), 427 (×3, 95% O), 511 (×2, 99% O), 516 (×3, 91% O), 558 (×3, 99% O), 645 (99% O), 657 (100% O). In a polar crystal these are the transverse frequencies.", "Each element's frequency in cm⁻¹, if one of its atoms moved in every primitive cell, all in step, with the other atoms held, as a root mean square over sites and directions: Zn 196, Ga 245 and O 446. The root mean square of all the frequencies at Γ, with the three acoustic ones as zero, is 369 cm⁻¹."]}, "run_times": {"this_calculation": ["VASP, rVV10 forces in one displaced cell for Γ phonons, 4 runs (14 atoms, 5×5×5 k-mesh): 2.0 to 12 min each on 16 vCPUs, summing to 19 min."]}}